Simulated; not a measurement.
{"formula": "CaCrP2O7", "space_group": "P2_1/c", "property": "altermagnetism and spin splitting", "method": {"name": "r²SCAN+U (U = 1 eV on Cr)", "program": "dft", "known_error": "Its classing of a given order agreed with a second analysis for all 137 antiferromagnets in our tests, so it is as sure as the calculated order and structure."}, "notes": ["The remaining notes are on the crystal's structure and ground state.", "In our tests on oxides, the gap in r²SCAN with a U missed measured ones by 0.5 eV on average, and was about as often too wide as too narrow.", "r²SCAN+U can choose the wrong magnetic order, or give one to a crystal that really has none."], "caution": "The crystal's structure or ground state is in some doubt; see the notes after the results.", "structure": {"cell": {"a": 7.41, "b": 8.84, "c": 9.124, "beta": 117.85}, "sites": [["Ca", "4e", 0.2376, 0.042, 0.3891], ["Cr", "4e", 0.2756, 0.0724, 0.8964], ["P", "4e", 0.0083, 0.7455, 0.9575], ["P", "4e", 0.4437, 0.7233, 0.2593], ["O", "4e", 0.0502, 0.1026, 0.6505], ["O", "4e", 0.0294, 0.613, 0.3756], ["O", "4e", 0.123, 0.236, 0.9554], ["O", "4e", 0.2296, 0.6906, 0.0984], ["O", "4e", 0.403, 0.217, 0.3051], ["O", "4e", 0.4385, 0.6291, 0.8412], ["O", "4e", 0.4662, 0.5867, 0.3725]], "relaxed_in": "r²SCAN+U (U = 1 eV on Cr)", "starting_structure": "a calculated one from the Materials Project"}, "values": {"is_altermagnet": false, "largest_spin_moment_within_a_sphere_μB": 3.18, "best_other_order_less_best_altermagnet_meV_per_magnetic_atom": -5.0}, "ground_state": {"method": "r²SCAN+U", "program": "dft", "energy_above_hull_meV_per_atom": 55, "magnetic_order": "antiferromagnetic"}, "notes_on_the_results": {"notes": ["In the calculated order, spins are opposed in all of the Cr–Cr pairs at 3.23 Å. The real crystal's pattern can be another.", "It isn't an altermagnet, since an inversion takes one spin's atoms to the other's, which makes the two spins' bands the same at every k-point. Of the orders that were searched, the best altermagnet lies 5 meV per Cr higher. That compares the best order of each sort on the structure and k-points of the search's rougher runs, and so leaves out what each gains by relaxing.", "The remaining notes are on the crystal's structure and ground state.", "Another structure of this formula, a measured one (COD 1534853) in space group P-1, lies 40 meV per atom below the crystal."]}}